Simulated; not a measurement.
{"formula": "MnSi2", "space_group": "I4/mmm", "property": "relaxed structure and formation energy", "method": {"name": "r²SCAN", "program": "dft", "known_error": "On magnetic metals in our tests, it missed measured formation enthalpies by 0.08 eV per atom and volumes by 2% on average. Its competing phases and elements may have used any of our builds. Put on one zero, their energies agreed within 0.13 meV per atom in nine of ten, but about one magnetic run in fifty ended in another state."}, "notes": ["A learned potential took the relaxation's first steps, and DFT finished it. No distortion of lower symmetry was looked for, except any that an order of spins or orbitals brings, so the crystal may be unstable against one.", "The hull is built from a list of measured and predicted phases of these elements, in the same method. Most of those were relaxed by a learned potential and then loosely by DFT, which in a few left the potential's cell as it was.", "In our tests the cohesive energies of 22 transition metals missed by 0.4 eV per atom on average, and a compound carries its elements' errors in proportion.", "The states at the Fermi level are averaged over about 0.1 eV.", "The formation energy is relative to antiferromagnetic δ-Mn (lower in r²SCAN than its usual form) and diamond Si.", "r²SCAN can give a metal moments that are too large, or that the real one lacks, and can choose the wrong order."], "values": {"formation_energy_eV_per_atom": -0.197, "energy_above_hull_meV_per_atom": 39, "cohesive_energy_eV_per_atom": 4.39, "band_gap_eV": 0.0, "states_at_fermi_level_per_eV_per_atom": 0.17, "unenhanced_sommerfeld_coefficient_mJ_per_K2_per_mol_of_atoms": 0.41, "density_g_per_cm3": 5.29, "volume_Å3_per_atom": 11.63, "magnetic_order": "antiferromagnetic", "kind_of_order_is_decided_in_this_method": true, "net_moment_μB_per_formula_unit": 0.0, "dimensions_of_bonding": 3, "is_polar": false, "nearest_neighbours_Å": {"Si–Si": 2.37, "Mn–Si": 2.46}, "neighbours": {"Mn": "10 Si (2 at 2.46 and 8 at 2.49 Å)", "Si": "5 Si (1 at 2.37 and 4 at 2.53 Å) and 5 Mn (1 at 2.46 and 4 at 2.49 Å)"}, "shortest_distances_of_other_pairs_Å": {"Mn–Mn": 3.09}, "lowest_mixture_of_other_formulas": [{"formula": "Mn4Si7", "space_group": "C2/m", "share_of_atoms": 0.917, "formation_energy_eV_per_atom": -0.258, "structure_is_from": "our own calculations"}, {"formula": "Si", "share_of_atoms": 0.083}], "energy_above_that_mixture_meV_per_atom": 39}, "measured": ["Measured on MnSi2 (tetragonal): density 5.24 g/cm³."], "structure": {"cell": {"a": 3.092, "c": 7.302}, "sites": [["Mn", "2a", 0, 0, 0], ["Si", "4e", 0, 0, 0.3375]], "relaxed_in": "r²SCAN", "before_relaxation": {"source": "a calculated one from the Alexandria database", "space_group": "I4/mmm", "cell": {"a": 3.104, "c": 7.36}, "sites": [["Mn", "2a", 0, 0, 0], ["Si", "4e", 0, 0, 0.3369]]}}, "notes_on_the_results": {"notes": ["Another structure of this formula, one built by analogy with a form of CrSi₂, in space group P6_422, lies 64 meV per atom above the crystal.", "The relaxed crystal is itself among the listed phases, one built by analogy with a form of CrSi₂.", "Its electrons could fill whole bands, but these overlap the next by at least 1.52 eV."]}, "run_times": {"relaxation_and_ground_state": ["The learned potential PET-OMat, first guess at the structure, which DFT may not use (3 atoms): 11 s on 4 vCPUs (AMD EPYC).", "r²SCAN single point, 18 runs: from 5 s (3 atoms, 256 k-points, spin-polarised) to 13 s (12 atoms, 256 k-points, spin-polarised, light settings) on 4 vCPUs (AMD EPYC), summing to 2.4 min.", "r²SCAN single point (6 atoms, 3,456 k-points, spin-polarised): 8 s on 16 vCPUs (AMD EPYC).", "r²SCAN relaxation (3 atoms, 1,125 k-points, spin-polarised, 5 steps): 12 s on 4 vCPUs (AMD EPYC).", "r²SCAN relaxation, 6 runs (spin-polarised): from 8 s (6 atoms, 486 k-points, 6 steps) to 12 s (3 atoms, 6,912 k-points, 4 steps) on 16 vCPUs (AMD EPYC), summing to 61 s.", "r²SCAN single point with band energies (6 atoms, 3,456 k-points, bands at 286 k-points, spin-polarised): 10 s on 16 vCPUs (AMD EPYC).", "Together these used 32 vCPU-minutes."]}}